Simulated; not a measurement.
{"formula": "Cs3Ag2PbCl9", "space_group": "P-3m1", "property": "magnetic ground state among collinear orders", "method": {"name": "r²SCAN+rVV10", "program": "dft", "known_error": "On oxides and halides that come out as metals without a U in our tests, it told rightly whether a magnet has a net moment or is an antiferromagnet in 25 of 44, and gave moments to 32 of 38 that have no magnetic order. Its competing phases and elements may have used any of our builds. Put on one zero, their energies agreed within 0.13 meV per atom in nine of ten, but about one magnetic run in fifty ended in another state."}, "notes": ["The moments are spins alone, and a site's is that within a sphere whose radius is about 0.4 of its atom's shortest bond.", "A label such as Cl1 counts that element's sites, in the structure's order.", "The values leave out spin–orbit coupling.", "Without a U, r²SCAN+rVV10 can turn an insulating oxide or halide with moments into a metal.", "r²SCAN+rVV10 can give a metal moments that are too large, or that the real one lacks, and can choose the wrong order."], "caution": "Some of these results are doubtful; see the notes after them.", "values": {"magnetic_order": "antiferromagnetic", "kind_of_order_is_decided_in_this_method": false, "net_moment_μB_per_formula_unit": 0.0, "site_moments_μB": {"Ag": [0.11, -0.11], "Cl1": [0.06, -0.06]}, "list_of_orders": [{"order": "the ground state's order (spins opposed in all of the Ag–Ag pairs at 7.58 Å)", "energy_meV_per_magnetic_atom": -8.8}, {"order": "parallel spins", "energy_meV_per_magnetic_atom": -4.4}, {"order": "no moments", "energy_meV_per_magnetic_atom": 0}]}, "structure": {"cell": {"a": 7.405, "c": 9.106}, "sites": [["Cs", "1a", 0, 0, 0], ["Cs", "2d", "1/3", "2/3", 0.3209], ["Ag", "2d", "1/3", "2/3", 0.8436], ["Pb", "1b", 0, 0, 0.5], ["Cl", "3e", 0.5, 0, 0], ["Cl", "6i", 0.1717, 0.8283, 0.6702]], "relaxed_in": "r²SCAN+rVV10", "starting_structure": "a calculated one from the Alexandria database"}, "ground_state": {"method": "r²SCAN+rVV10", "program": "dft", "energy_above_hull_meV_per_atom": 13}, "notes_on_the_results": {"notes": ["By their coarse meshes of k-points, the list's energies can be several meV off.", "The magnetic order is undecided, since the lowest states are too close to rank with confidence. One of them has a net moment of 0.5 μB per formula unit, and the values are for another. Spins are parallel out to 7.40 Å, and opposed in all of the Ag–Ag pairs at 7.58 Å and in none at 9.01 Å. The spins form (001) layers 2.9 to 6.3 Å apart, two up and two down. The pairs that Cl bridges at over 140° are Ag–Cl–Ag at 5.14 Å (180°), all parallel.", "This is the lowest state found from nine collinear starts. The list's distances and energies, per Ag, are from rougher runs with fewer k-points, on the structure relaxed from parallel spins. With the full k-points, and relaxed only where that promised a gain, this state lies 2.5 meV per Ag below the state without moments. Relaxing this order promised next to no gain, so its structure is the one to which the parallel start relaxed.", "The ground state's Fermi level lies about 0.9 eV below a gap of about 2.6 eV, with 4 holes between them for every 30 atoms."]}}